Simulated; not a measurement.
{"formula": "In3AsSe3", "space_group": "Pmn2_1", "property": "Pockels effect", "method": {"name": "r²SCAN perturbation theory for χ⁽²⁾, the Raman tensors and the Born charges, and r²SCAN+rVV10 finite displacements for the vibrations at Γ, in a clamped cell at 0 K and at low optical frequency", "program": "The DFT code, with our own scripts for combining those by Veithen, Gonze and Ghosez's formula", "known_error": "The error of these figures isn't known, since our tests against measurement counted no such run."}, "caution": "Some of these results are doubtful; see the notes after them.", "structure": {"cell": {"a": 4.159, "b": 16.59, "c": 5.913}, "sites": [["In", "2a", 0, 0.0657, 0], ["In", "2a", 0, 0.3004, 0.0016], ["In", "2a", 0, 0.566, 0.0095], ["As", "2a", 0, 0.433, 0.2455], ["Se", "2a", 0, 0.1826, 0.2727], ["Se", "2a", 0, 0.7041, 0.2231], ["Se", "2a", 0, 0.9282, 0.2207]], "relaxed_in": "r²SCAN+rVV10", "starting_structure": "a calculated one from the Alexandria database"}, "values": {"largest_r_pm_per_V": null, "largest_n3r_pm_per_V": null, "largest_n3r_over_the_permittivity_along_the_field_pm_per_V": null}, "ground_state": {"method": "r²SCAN+rVV10", "program": "dft", "energy_above_hull_meV_per_atom": 18, "magnetic_order": "none"}, "notes_on_the_results": {"notes": ["This run failed a check, so its figures are only in these notes, as calculated, and aren't given as values. In r²SCAN+rVV10 the least direct gap is only 0.52 eV, under our limit of 0.7 eV, below which a response of third order depends strongly on the gap, and may not be converged.", "The electrons' response keeps r²SCAN's own gap, which is about 0.6 eV on its k-mesh, though a mesh can miss the band edges. The cell is clamped, as above its acoustic resonances, so the part that a piezoelectric strain adds is left out.", "r in pm/V, with its electrons' and its ions' parts in brackets, and x, y and z along a, b and c: r₅₁ = +8.77 (+5.23, +3.54), r₁₃ = +5.43 (+5.01, +0.42), r₄₂ = −2.90 (−3.36, +0.46), r₂₃ = −2.67 (−3.31, +0.64), r₃₃ = +1.79 (+1.65, +0.14), and symmetry gives the rest.", "The largest coefficient for any polarisation of the light and direction of the field is 9.51 pm/V, for light polarised at θ = 48° from z and φ = 0° from x, and a field at θ = 67° from z and φ = 0° from x. The clamped permittivity along that field is 15.0.", "Of that coefficient, taken as positive, the electrons give +6.16 pm/V and the ions +3.35. The ions' largest part comes from the vibration at 32 cm⁻¹ (+4.10 pm/V, with its kinetic energy 89% on Se and 10% on In).", "The electrons' refractive index n at low frequency is 2.850 for light polarised along a, 2.808 along b and 2.789 along c. A field E changes the refractive index n by −n³rE/2.", "The product n³r reaches 214 pm/V, for about the same light and field as r.", "The ratio of n³r to the clamped permittivity along the field reaches 15.2 pm/V, for light polarised at θ = 53° from z and φ = 0° from x, and a field at θ = 42° from z and φ = 0° from x. There n is 2.827, the clamped permittivity is 12.9, and r is 8.70 pm/V, of which the electrons give +6.18 pm/V and the ions +2.52. The ions' largest part comes from the vibration at 32 cm⁻¹ (+2.89 pm/V, with its kinetic energy 89% on Se and 10% on In).", "The remaining notes are on the crystal's structure and ground state.", "At its size, the gap in r²SCAN+rVV10 is typically 20 to 40% too narrow, by our tests, and can be under half the real one."]}, "run_times": {"this_property": ["r²SCAN DFPT Raman tensors and χ⁽²⁾ with their ground state (14 atoms, 48 k-points, 312-point k-mesh for the density and further k-points of its own for the field's response): 11 min on 16 vCPUs (AMD EPYC).", "r²SCAN+rVV10 finite-difference Γ-point phonons with their ground state (14 atoms, 100 k-points): 4.5 min on 16 vCPUs (AMD EPYC).", "r²SCAN DFPT permittivity and Born charges with their ground state (14 atoms, 100 k-points, further k-points of its own for the field's response): 3.4 min on 16 vCPUs (AMD EPYC).", "Together these used 5.0 vCPU-hours."]}}